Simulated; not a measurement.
{"formula": "Sr2TbCu2GaO7", "space_group": "Ima2", "property": "magnetic ground state among collinear orders", "method": {"name": "r²SCAN", "program": "our DFT code", "known_error": "On insulators without a U in our tests, it told rightly whether a magnet has a net moment or is an antiferromagnet in 124 of 135, missed measured ordered moments by 0.4 μB on average, and gave an order to 9 of 22 that really have none. Its competing phases and elements may have used one too. Put on one zero, their energies agreed within 0.13 meV per atom in nine of ten, but about one magnetic run in fifty ended in another state."}, "notes": ["The moments are spins alone, and a site's is that within a sphere whose radius is about 0.4 of its atom's shortest bond.", "Tb is calculated as trivalent, with its 4f electrons held in the core, so their moment and levels are left out. Its PAW file is pslibrary's, regenerated with an added f projector that was set by agreement with VASP.", "Tb's filled 4f level can really lie above the anions' bands, and narrow the gap greatly."], "caution": "Some of these results are doubtful; see the notes after them.", "structure": {"cell": {"a": 22.905, "b": 5.469, "c": 5.374}, "sites": [["Sr", "8c", 0.151, 0.0155, 0], ["Tb", "4a", 0, 0, 0.0025], ["Cu", "8c", 0.0715, 0.5007, 0.0029], ["Ga", "4b", 0.25, 0.57, 0.9603], ["O", "4b", 0.25, 0.6176, 0.6104], ["O", "8c", 0.0624, 0.2473, 0.2503], ["O", "8c", 0.0647, 0.7518, 0.7548], ["O", "8c", 0.1761, 0.042, 0.5244]], "relaxed_in": "r²SCAN", "starting_structure": "a calculated one from the Materials Project"}, "values": {"magnetic_order_without_4f_moments": "antiferromagnetic", "kind_of_order_is_decided_in_this_method": true, "net_moment_without_4f_moments_μB_per_formula_unit": 0.0, "site_moments_without_4f_moments_μB": {"Cu": [0.5, -0.5]}, "list_of_orders": [{"order": "the ground state's order (spins opposed in all of the Cu–Cu pairs at 3.28 Å, all at 3.83 Å and none at 8.20 Å)", "energy_meV_per_magnetic_atom": -65}, {"order": "spins opposed in all of the Cu–Cu pairs at 3.28 Å, all at 3.83 Å and all at 8.20 Å", "energy_meV_per_magnetic_atom": -65}, {"order": "spins opposed in none of the Cu–Cu pairs at 3.28 Å, all at 3.83 Å and all at 8.20 Å", "energy_meV_per_magnetic_atom": -57}, {"order": "spins opposed in none of the Cu–Cu pairs at 3.28 Å, all at 3.83 Å and none at 8.20 Å", "energy_meV_per_magnetic_atom": -57}, {"order": "parallel spins (0.1 μB on Cu)", "energy_meV_per_magnetic_atom": 0}]}, "ground_state": {"method": "r²SCAN", "program": "our DFT code", "energy_above_hull_meV_per_atom": 0}, "notes_on_the_results": {"notes": ["By their coarse meshes of k-points, the list's energies can be several meV off.", "Spins are opposed in all of the Cu–Cu pairs at 3.28 Å and in all at 3.83 Å. The pairs that O bridges at over 140° are Cu–O–Cu at 3.83 Å (168 to 171°), all opposed.", "This is the lowest state found from 13 collinear starts. The list's distances and energies, per Cu, are from rougher runs with fewer k-points, on the structure relaxed from parallel spins. With the two compared states relaxed and with the full k-points, this state lies 68 meV per Cu below the state without moments. The list leaves out further states, from −8.3 up. In the list, the state at 0 is a metal.", "Without a U, the gap in r²SCAN of a compound with moments on an open d shell can be several times too narrow."]}}